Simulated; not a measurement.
{"formula": "Ag3MnSc3S8", "space_group": "R-3m", "property": "surface energy and band edges", "of": {"face": "(1 1 -2 6)", "terminations": ["2 S, with Ag2Sc2 at 0.16 Å beneath it as cut", "S, with S at 0.17 Å and AgMnSc at 0.27 Å beneath it as cut"]}, "method": {"name": "r²SCAN on a slab", "program": "dft"}, "notes": ["The cut breaks 7.2 Ag–S (2.76 to 2.78 Å), 7.2 Sc–S (2.56 to 2.60 Å) and 2.4 Mn–S (2.40 Å) bonds per nm², for the two new faces together.", "The slab's two sides differ, so its energy and stress are their means, and any pair of numbers is in the order of the terminations.", "The slab is bare and stoichiometric. A learned potential (PET-OMat) chose its cut and starting positions, from which r²SCAN relaxed it, with its middle held.", "The remaining notes are on the crystal's structure and ground state.", "r²SCAN can choose the wrong magnetic order, or give one to a crystal that really has none."], "caution": "Some of these results are doubtful; see the notes after them.", "structure": {"cell": {"a": 7.359, "c": 19.335}, "sites": [["Ag", "9d", 0.5, 0, 0.5], ["Mn", "3a", 0, 0, 0], ["Sc", "9e", 0.5, 0, 0], ["S", "6c", 0, 0, 0.2596], ["S", "18h", 0.1547, 0.8453, 0.071]], "relaxed_in": "r²SCAN", "starting_structure": "a calculated one from the Alexandria database", "slab": {"atoms": 240, "thickness_A": 19.4, "surface_cell": {"a": 12.75, "b": 20.02, "gamma": 102.3}}}, "values": {"mean_surface_energy_J_per_m2": null, "ionisation_energy_eV": null, "electron_affinity_eV": null}, "ground_state": {"method": "r²SCAN", "program": "dft", "energy_above_hull_meV_per_atom": 54, "magnetic_order": "antiferromagnetic"}, "notes_on_the_results": {"notes": ["More than 3.5 Å below the face, neighbouring atoms move 0.9 Å against each other as the slab relaxes, so it may no longer be a piece of this crystal. So its figures are unreliable, and none is given as a value.", "The remaining notes are on the crystal's structure and ground state.", "Without a U, the gap in r²SCAN of a compound with moments on an open d shell can be several times too narrow."], "on_the_method": {"known_error": "None applies, since it gives no value."}}, "run_times": {"this_property": ["The learned potential PET-OMat, first guess at the structure, which DFT may not use (30 atoms): 9 s on 4 vCPUs (AMD EPYC).", "The learned potential PET-OMat, screening and relaxations of candidate slabs, 5 runs: from 11 s (at most 96 atoms) to 10 min (at most 96 atoms, 7 faces) on 16 vCPUs (AMD EPYC), summing to 29 min.", "r²SCAN single point, 6 runs (spin-polarised, cell with vacuum): from 7.3 min (150 atoms, 15 k-points) to 52 min (240 atoms, 15 k-points) on 32 vCPUs, summing to 3.1 h.", "r²SCAN single point, 17 runs (spin-polarised): from 53 s (30 atoms, 56 k-points) to 15 min (90 atoms, 32 k-points, cell with vacuum) on 16 vCPUs, summing to 74 min.", "r²SCAN relaxation in a fixed cell, 3 runs (spin-polarised, cell with vacuum): from 8.1 min (150 atoms, 6 k-points, 5 steps) to 38 min (240 atoms, 6 k-points, 8 steps) on 32 vCPUs (Intel Xeon), summing to 57 min.", "r²SCAN relaxation in a fixed cell, 7 runs (spin-polarised, cell with vacuum): from 63 s (60 atoms, 6 k-points, 5 steps) to 9.1 min (90 atoms, 6 k-points, 9 steps) on 16 vCPUs, summing to 31 min.", "r²SCAN single point with band energies (240 atoms, 15 k-points, bands at 10 k-points, spin-polarised, cell with vacuum): 58 min on 32 vCPUs (Intel Xeon).", "r²SCAN single point with band energies, 4 runs (spin-polarised): from 18 s (30 atoms, 32 k-points, bands at 1 k-point) to 20 min (120 atoms, 12 k-points, bands at 17 k-points, cell with vacuum) on 16 vCPUs, summing to 40 min.", "r²SCAN single point with band energies (30 atoms, 16 k-points, bands at 1 k-point, spin-polarised): 40 s on 4 vCPUs (Intel Xeon).", "HSE06 single point with band energies, 2 runs (30 atoms, 16 k-points, bands at 2 k-points, spin-polarised): 45 s to 1.8 min each on 32 vCPUs.", "PBEsol+U single point, 6 runs (30 atoms, 4 k-points, spin-polarised): 12 to 20 s each on 4 vCPUs (AMD EPYC), summing to 1.7 min.", "PBEsol+U search for the lowest filling of the orbitals (30 atoms, 4 k-points, spin-polarised, light settings): 28 s on 4 vCPUs (AMD EPYC).", "HSE06 single point, 3 runs (60 atoms, 6 k-points, spin-polarised, cell with vacuum): 21 to 28 min each on 16 vCPUs (Intel Xeon), summing to 73 min.", "Together these used 228 vCPU-hours.", "These runs were for 5 cuts of its faces together."]}}